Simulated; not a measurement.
{"formula": "TiNi3Zn2", "space_group": "P4/mmm", "property": "optical response and colour of a metal", "method": {"name": "r²SCAN", "program": "dft", "known_error": "In our tests on 21 metals, its reflectance near 633 nm missed the measured one by 4 percentage points in the median, but by 19 to 28 in copper, TiN and AuAl₂, and in an earlier test by 38 in VN."}, "notes": ["The spectrum is that of independent particles, without local fields or spin–orbit coupling. The free electrons' damping isn't calculated, but taken as 0.1 eV. The transitions between bands are smeared by 0.1 eV, and their lifetimes, which would smooth peaks and dips, are left out.", "A reflectance is a flat surface's at normal incidence, and the colour is that of its mirror reflection in daylight. They and ε are means over polarisations. The film is free-standing and has that mean ε, and the sunlight is AM1.5G. The sphere is far smaller than the wavelength, and a value for a range is a mean over photon energy.", "These are the figures of the magnetic order that is given, and can change much with that order. The plasma energy and colour can be far off if the moments are false.", "The lowest plasmon is taken as the first energy at which ε₁ rises through zero with an ε₂ under 2, or under 5 if that zero is sharp. The strongest peak of energy loss can lie far higher. Over 8 eV ε₁ often grazes zero, so the plasmon can be many eV wide, and another zero could have counted. Its energy hasn't been tested against measurement."], "caution": "The crystal's structure or ground state is in some doubt; see the notes after the results.", "structure": {"cell": {"a": 2.73, "c": 9.737}, "sites": [["Ti", "1a", 0, 0, 0], ["Ni", "1d", 0.5, 0.5, 0.5], ["Ni", "2h", 0.5, 0.5, 0.1785], ["Zn", "2g", 0, 0, 0.3401]], "relaxed_in": "r²SCAN", "starting_structure": "a calculated one from the Alexandria database"}, "values": {"unscreened_plasma_energy_of_free_electrons_eV": 4.57, "least_unscreened_plasma_energy_over_polarisations_eV": 4.34, "polarisation_of_plasmon_and_onset": "along c", "lowest_plasmon_eV": 13.2, "interband_onset_eV": null, "reflectance_percent": {"450 nm": 48, "550 nm": 52, "633 nm": 59, "650 nm": 61}, "permittivity_at_633_nm": {"ε1": -5.7, "ε2": 18}, "interband_ε2": {"0.5 eV": 58, "0.75 eV": 56, "1 eV": 38, "1.25 eV": 29, "1.5 eV": 25, "2 eV": 17, "3 eV": 13, "5 eV": 7.5}, "plasmonic_quality_−ε1/ε2_at_633_nm": 0.32, "colour_CIELAB": {"L*": 78, "a*": 2, "b*": 5, "C*": 5}, "sunlight_absorbed_by_an_opaque_piece_percent": 39, "daylight_through_a_10_nm_film_percent": 28, "width_of_hyperbolic_range_eV": 0.0, "absorption_of_a_small_sphere_in_water_um2_per_um3": {"400 to 700 nm": 17, "700 to 1350 nm": 4.8}, "mean_interband_ε2_from_800_to_2500_nm": 41}, "ground_state": {"method": "r²SCAN", "program": "dft", "energy_above_hull_meV_per_atom": 62, "magnetic_order": "ferromagnetic", "kind_of_order_is_decided_in_this_method": false}, "notes_on_the_results": {"notes": ["The free electrons' plasma energy is 4.57 eV (4.3 across c and 5.0 along c). The plasmon is given for light polarised along c, where the crystal conducts best. With the transitions between bands, the lowest plasmon lies at 13.20 eV, where that polarisation's ε₁ rises through zero and ε₂, with the free electrons' part, is 1.2.", "For light polarised along c, the ε₂ of the transitions between bands is already over 1 at 0.3 eV, the lowest energy that is looked at, so no onset is given. A clear window, in which it stays under 1 just above the plasmon, is looked for only where the plasmon lies under 5 eV.", "At 633 nm, depending on the polarisation, it reflects 58% across c and 61% along c, a contrast of 3 points.", "The absorption of a small sphere of it in water has no strong, clear peak between 0.5 and 5 eV, but rises to 68 μm² per μm³ by 5 eV. The sphere's plasmon needs ε₁ near −3.5 and a small ε₂.", "From 2.80 eV to 3.98 eV, ε₁ is negative for one polarisation and positive for another. But to count as hyperbolic it has to be larger in size than ε₂ in both, and no such range is 0.05 eV wide. Within that stretch it comes nearest at 3.80 eV, where ε is 3.4 + 13i across c and −2.7 + 9.6i along c.", "The remaining notes are on the crystal's structure and ground state.", "Another structure of this formula, one from Alexandria in space group P-3m1, lies 46 meV per atom below the crystal.", "The magnetic order is undecided, since the lowest states are too close to rank with confidence. DFT often gives a metal weak moments that the real one lacks, so this one's may not be real."]}, "run_times": {"this_property": ["r²SCAN single point with independent-particle optics (6 atoms, 1,296 k-points, 324-point k-mesh for the optics, 91 bands, k·p interpolation between the k-points, spin-polarised): 1.7 min on 4 vCPUs (AMD EPYC)."]}}